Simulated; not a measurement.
{"formula": "LiGaO2", "space_group": "Pna2_1", "property": "piezoelectric response", "method": {"name": "r²SCAN, from the Berry phases and stresses of strained cells, the Born charges and the vibrations at Γ, at 0 K", "program": "our DFT code", "known_error": "In our tests of r²SCAN on three crystals like wurtzite, d₃₃ was 2 to 20% from the measured one, and a soft crystal's coefficients, or those whose electrons' and atoms' parts largely cancel, can be much further off."}, "notes": ["The coefficients are the independent ones of one domain, in Voigt's notation, with x along a and y in the plane of a and b. e is for a held strain, and d for a free crystal. Both change sign in the inverted crystal.", "The remaining notes are on the crystal's structure and ground state.", "The gap in r²SCAN is typically 20 to 30% too narrow, by our tests."], "caution": "The crystal's structure or ground state is in some doubt; see the notes after the results.", "values": {"largest_longitudinal_e_C_per_m2": 1.03, "largest_longitudinal_d_pC_per_N": 9.2, "largest_shear_d_pC_per_N": 12.2, "size_of_hydrostatic_d_pC_per_N": 1.0, "largest_longitudinal_g_mV_m_per_N": 120, "largest_thickness_coupling_k2_percent": 9.4, "largest_shear_thickness_coupling_k2_percent": 11.4, "largest_clamped_film_e31f_C_per_m2": 0.82, "largest_harvesting_figure_GPa": 9.6, "e_C_per_m2": {"e15": 0.34, "e24": 0.31, "e31": 0.41, "e32": 0.47, "e33": -1.03}, "d_pC_per_N": {"d15": 7.5, "d24": 5.9, "d31": 3.1, "d32": 5.0, "d33": -9.2}, "elastic_constants_GPa": {"C11": 181, "C12": 73.1, "C13": 56.5, "C22": 148, "C23": 55.4, "C33": 163, "C44": 53.0, "C55": 44.6, "C66": 53.8}}, "structure": {"cell": {"a": 5.395, "b": 6.351, "c": 5.008}, "sites": [["Li", "4a", 0.0821, 0.1244, 0], ["Ga", "4a", 0.0827, 0.6261, -0.0043], ["O", "4a", 0.0699, 0.6133, 0.6259], ["O", "4a", 0.0912, 0.1375, 0.6052]], "relaxed_in": "r²SCAN", "starting_structure": "a measured one from the Crystallography Open Database"}, "ground_state": {"method": "r²SCAN", "program": "our DFT code", "energy_above_hull_meV_per_atom": 0, "magnetic_order": "none"}, "notes_on_the_results": {"notes": ["The longitudinal e is largest in size along c, at −1.03 C/m². Of that, +0.39 comes from the electrons with the atoms held, and −1.42 from the atoms' shifts, to which the vibration at 500 cm⁻¹ (79% O and 16% Ga, by kinetic energy) gives −0.99.", "A plate's most nearly longitudinal thickness vibration has a coupling k² of up to 9.4%, with the plate's normal along c. Along it, the static permittivity with the cell held is 7.1, and the stiffness against stretching is 163 GPa. A shear thickness vibration's k² is up to 11.4%, with the normal along (x, y, z) = (0.00, 0.57, 0.82). Its motion is along (x, y, z) = (0.00, 0.85, −0.53), with an e of 0.62 C/m² in size and a stiffness at zero field of 50.4 GPa. The static permittivity along that normal is 6.8.", "In a film that its substrate holds in the plane, the transverse coefficient e₃₁,f, which is the charge on its faces for a stretch in the plane, is up to 0.82 C/m² in size, with the film's normal along c. With that normal, e₃₁,f is +0.82 C/m² for a stretch along (x, y, z) = (0.00, 1.00, 0.00), against +0.77 for one across that. Of the +0.82, −0.38 comes from the electrons with the atoms held, and +1.20 from the atoms' shifts. The harvesting figure e₃₁,f²/ε is up to 9.6 GPa, with the normal along c, where the film's relative permittivity is 7.9.", "In size, the largest longitudinal d is 9.2 pC/N, along c. The largest voltage coefficient g of a plate with electrodes on its faces, which is d over the free crystal's permittivity, both along its normal, is 120 mV m/N, along c. The largest shear coefficient of any cut is 12.2 pC/N in size, with the field along (x, y, z) = (0.00, 0.53, 0.85), and the shear in a plane that contains the field. The hydrostatic coefficient, which is the polarisation that an equal pressure on all sides gives, is 1.0 pC/N in size. For a field along the polar axis, in whichever sense gives the larger result, the least of the three principal strain coefficients is −5.0 pC/N.", "The remaining notes are on the crystal's structure and ground state.", "Only estimates put some other structures of this formula higher, so one may still be lower. They rest partly on a stored DFT result in ABINIT's r²SCAN, shifted by a fit to the scale of our DFT code's r²SCAN, and partly on a structure that a learned potential relaxed, and DFT didn't."]}, "run_times": {"this_property": ["Our DFT code, r²SCAN DFPT Γ-point phonons, permittivity and Born charges with their ground state (16 atoms, 54 k-points, further k-points of its own for the field's response): 2.0 min on 4 vCPUs (Intel Xeon Platinum 8259CL).", "Our DFT code, r²SCAN single point with Berry-phase polarisation, 7 runs (16 atoms, 100 k-points): 12 to 19 s each on 4 vCPUs (AMD EPYC), summing to 1.8 min.", "Together these used 15 vCPU-minutes."]}}